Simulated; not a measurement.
{"formula": "BiSeI", "space_group": "Pnma", "property": "relaxed structure and ground state", "method": {"name": "B3LYP", "program": "dft", "in_general": "The crystal is relaxed with density functional theory in a plane-wave PAW code, using B3LYP, a hybrid functional that was fitted to molecules, with a fifth of exact exchange, with spin. DFT starts from a learned potential's guess (PET-MAD or PET-OMat) where that lies near the starting structure, and from the starting structure too where the guess goes far. A few collinear magnetic orders are tried wherever a moment survives, and the relaxation keeps the starting symmetry unless such an order lowers it. All this is at 0 K, for perfectly ordered crystals, without zero-point energy, spin–orbit coupling, a Hubbard U or long-range dispersion forces. Here r²SCAN relaxes each crystal first and searches its magnetic orders. B3LYP then relaxes it again on a coarser k-mesh, and its energy is corrected to the usual mesh by the change that r²SCAN shows between the two. In HSE06, where we tested it, that leaves an error of about 2 meV per atom in an insulator, and up to 20 in a metal. Where both functionals give a crystal no moments and a gap of over 0.15 eV, and r²SCAN shows that the coarser mesh displaces its structure, that is corrected in the same way.", "caveats": ["Spin–orbit coupling, which is left out, may narrow this gap. In our tests on 266 insulators with bismuth, pooled over methods from PBE and r²SCAN to hybrids and G₀W₀, it took 0.45 eV off the gap in the median, and up to 1.7."]}, "caution": "Some of these results are doubtful; see the notes after them.", "structure": {"cell": {"a": 9.64, "b": 4.368, "c": 13.256}, "sites": [["Bi", "4c", 0.0637, 0.25, 0.121], ["Se", "4c", 0.3307, 0.25, 0.4937], ["I", "4c", 0.0745, 0.25, 0.7303]], "relaxed_in": "B3LYP", "starting_structure": "a measured one from the Crystallography Open Database", "before_relaxation": {"space_group": "Pnma", "cell": {"a": 8.697, "b": 4.221, "c": 10.574}, "sites": [["Bi", "4c", 0.1285, 0.25, 0.1275], ["Se", "4c", 0.3306, 0.25, 0.4485], ["I", "4c", 0.0149, 0.25, 0.6718]]}}, "values": {"volume_Å3_per_atom": 46.51, "density_g_per_cm3": 4.94, "formation_energy_eV_per_atom": -0.431, "band_gap_eV": 2.65, "least_direct_gap_eV": 2.71, "magnetic_order": "none"}, "measured": ["Measured at an unlisted temperature: a = 8.697 Å, b = 4.221 Å and c = 10.574 Å (Braun and DiSalvo, Acta Crystallographica C, 2000; COD 2010577). The relaxed volume is 43.8% larger. In the measured cell, the relaxed fractional coordinates put every atom within 0.81 Å of its measured place."], "notes_on_the_results": {"notes": ["Relaxed BiSeI: space group Pnma, 12 atoms in the primitive cell, 46.51 Å³ per atom, 4.94 g/cm³", "Neighbours: Bi has 3 Se (1 at 2.71 and 2 at 2.94 Å) and 2 I at 3.23 Å [BiSe₃I₂ square pyramid]. Se has 3 Bi (1 at 2.71 and 2 at 2.94 Å). I has 2 Bi at 3.23 Å (85° apart).", "The strongest bonds, judged by their lengths, form chains, and the shortest contact between those is Se–I at 3.99 Å.", "Formation energy: −0.431 eV per atom, from rhombohedral Bi (space group R-3m), trigonal Se (space group P3_121) and solid I₂ (space group Cmce).", "Magnetism: no moments.", "r²SCAN had relaxed the crystal to 35.09 Å³ per atom.", "Band gap (B3LYP): 2.65 eV, indirect, from a point near k = (0, 0.17, 0) to Γ. At their nearest, the two edges' k-points lie 0.24 Å⁻¹ apart. The least direct gap is 2.71 eV, at Γ. Spin–orbit coupling, which is left out, may narrow this gap. In our tests on 266 insulators with bismuth, pooled over methods from PBE and r²SCAN to hybrids and G₀W₀, it took 0.45 eV off the gap in the median, and up to 1.7. On this structure r²SCAN's gap is 1.93 eV, and its least direct gap is 1.97 eV. Here k is in the reciprocal axes of the conventional cell."], "on_the_method": {"caveats": ["Its layers, chains or molecules are all but unbound in this functional, so its volume probably depends on where the relaxation stopped."]}}, "run_times": {"this_calculation": ["r²SCAN single point, 3 runs (12 atoms): from 21 s (12 k-points) to 39 s (72 k-points) on 4 vCPUs (AMD EPYC), summing to 92 s.", "r²SCAN relaxation (12 atoms, 30 k-points, 8 steps): 33 s on 4 vCPUs (AMD EPYC).", "r²SCAN relaxation (12 atoms, 108 k-points, 2 steps): 7 s on 16 vCPUs (AMD EPYC).", "B3LYP relaxation, 2 runs (12 atoms): 38 s (12 k-points, 2 steps) and 4.0 min (20 k-points, 11 steps) on 16 vCPUs.", "r²SCAN single point with band energies (12 atoms, 20 k-points, bands at 55 k-points): 9 s on 16 vCPUs (AMD EPYC).", "r²SCAN single point with band energies (12 atoms, 20 k-points, bands at 10 k-points): 19 s on 4 vCPUs (AMD EPYC).", "B3LYP single point (12 atoms, 24 k-points): 17 s on 32 vCPUs (AMD EPYC).", "Together these used 98 vCPU-minutes."]}}